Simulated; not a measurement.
{"formula": "Mg30ZnNiO32", "space_group": "P4/mmm", "property": "dielectric response", "method": {"name": "r²SCAN+U (U = 2.4 eV on Ni) finite displacements for the vibrations and the Born charges, by forces and Berry phases, and HSE06 perturbation theory for the electronic permittivity, at 0 K, in its magnetic order", "program": "dft", "known_error": "In our tests of this method on magnetic insulators in which HSE06 gave a value, most of them with a U, the electronic permittivity was typically 5% from the measured one (12 crystals, whose mean errors reached 10%), and the static one typically 7% (15, many measured at room temperature, whose mean errors reached 21%)."}, "notes": ["Perturbation theory here doesn't take r²SCAN with spin, so the electronic permittivity is HSE06's, on the same structure.", "But for a few atoms, the crystal's cell is nearly 32 copies of a smaller one. The smaller cell's bands and phonon branches are folded into this one's zone, so a gap may be direct, or a state or mode lie at Γ, only by that folding.", "The indices and the reflectance, at normal incidence, hold well below the gap and above the vibrations, and the polarisability is by Clausius and Mossotti's relation.", "Tensors have x along a and y in the plane of a and b, and a Born tensor is that of the atom at its site's listed position, with a row for each direction of the field. An element's sites are numbered in the structure's order.", "The listed frequencies are harmonic, at Γ and transverse, with each degenerate set given once. Stability away from Γ wasn't calculated.", "The remaining notes are on the crystal's structure and ground state.", "In our tests on oxides of divalent Mn or Ni, the gap in r²SCAN with a U was mostly too narrow, by up to 1.8 eV.", "r²SCAN+U can choose the wrong magnetic order, or give one to a crystal that really has none."], "caution": "The crystal's structure or ground state is in some doubt; see the notes after the results.", "structure": {"cell": {"a": 8.411, "c": 8.411}, "sites": [["Mg", "1a", 0, 0, 0], ["Mg", "1c", 0.5, 0.5, 0], ["Mg", "2e", 0, 0.5, 0.5], ["Mg", "2f", 0, 0.5, 0], ["Mg", "4j", 0.2501, 0.2501, 0], ["Mg", "4k", 0.2505, 0.2505, 0.5], ["Mg", "8s", 0.25, 0, 0.2502], ["Mg", "8t", 0.2505, 0.5, 0.2506], ["Zn", "1b", 0, 0, 0.5], ["Ni", "1d", 0.5, 0.5, 0.5], ["O", "2g", 0, 0, 0.2472], ["O", "2h", 0.5, 0.5, 0.2488], ["O", "4i", 0, 0.5, 0.25], ["O", "4l", 0.2502, 0, 0], ["O", "4m", 0.253, 0, 0.5], ["O", "4n", 0.2502, 0.5, 0], ["O", "4o", 0.249, 0.5, 0.5], ["O", "8r", 0.25, 0.25, 0.2504]], "relaxed_in": "r²SCAN+U (U = 2.4 eV on Ni)", "starting_structure": "a calculated one from the Materials Project"}, "values": {"static_permittivity": 10.0, "electronic_permittivity": 3.06, "ionic_permittivity": 6.96, "refractive_index": 1.75, "principal_refractive_indices": [1.749, 1.749, 1.749], "birefringence": 0.0, "reflectance_below_the_gap": 0.074, "electronic_polarisability_Å3_per_formula_unit": 57.8, "static_permittivity_tensor": [[10.0, 0, 0], [0, 10.0, 0], [0, 0, 10.0]], "electronic_permittivity_tensor": [[3.06, 0, 0], [0, 3.06, 0], [0, 0, 3.06]], "born_charges_e": [{"site": "Mg1", "mean": 2.02, "tensor": [[1.97, 0, 0], [0, 1.97, 0], [0, 0, 2.12]]}, {"site": "Mg2", "mean": 2.05, "tensor": [[1.98, 0, 0], [0, 1.98, 0], [0, 0, 2.19]]}, {"site": "Mg3", "mean": 2.08, "tensor": [[2.17, 0, 0], [0, 2.11, 0], [0, 0, 1.96]]}, {"site": "Mg4", "mean": 1.98, "tensor": [[1.98, 0, 0], [0, 1.98, 0], [0, 0, 1.99]]}, {"site": "Mg5", "mean": 1.99, "tensor": [[1.98, 0, 0], [0, 1.98, 0], [0, 0, 2.01]]}, {"site": "Mg6", "mean": 1.98, "tensor": [[1.99, 0.15, 0], [0.15, 1.99, 0], [0, 0, 1.95]]}, {"site": "Mg7", "mean": 1.98, "tensor": [[1.98, 0, -0.06], [0, 1.98, 0], [-0.06, 0, 1.98]]}, {"site": "Mg8", "mean": 1.98, "tensor": [[1.99, 0, 0.09], [0, 1.98, 0], [0.09, 0, 1.99]]}, {"site": "Zn", "mean": 2.18, "tensor": [[2.19, 0, 0], [0, 2.19, 0], [0, 0, 2.17]]}, {"site": "Ni", "mean": 1.8}, {"site": "O1", "mean": -2.02, "tensor": [[-1.92, 0, 0], [0, -1.92, 0], [0, 0, -2.2]]}, {"site": "O2", "mean": -1.97, "tensor": [[-1.83, 0, 0], [0, -1.83, 0], [0, 0, -2.23]]}, {"site": "O3", "mean": -2.01, "tensor": [[-2.03, 0, 0], [0, -2.01, 0], [0, 0, -1.98]]}, {"site": "O4", "mean": -2.0, "tensor": [[-1.98, 0, 0], [0, -1.98, 0], [0, 0, -2.03]]}, {"site": "O5", "mean": -2.03, "tensor": [[-2.21, 0, 0], [0, -1.97, 0], [0, 0, -1.91]]}, {"site": "O6", "mean": -2.0, "tensor": [[-1.98, 0, 0], [0, -1.98, 0], [0, 0, -2.04]]}, {"site": "O7", "mean": -1.97, "tensor": [[-2.24, 0, 0], [0, -1.87, 0], [0, 0, -1.82]]}, {"site": "O8", "mean": -1.97, "tensor": [[-1.97, -0.03, 0], [-0.03, -1.97, 0], [0, 0, -1.97]]}], "infrared_active_frequencies_cm-1": [164, 165, 195, 207, 236, 246, 249, 270, 275, 284, 285, 288, 292, 306, 327, 327, 332, 342, 344, 356, 370, 374, 375, 377, 396, 397, 404, 407, 410, 420, 421, 422, 423, 424, 443, 448, 448, 452, 459, 459, 497, 499, 502, 532, 533, 554, 554, 580, 584, 589, 619, 620], "permittivity_that_each_adds": [0.03, 0.08, 0.0, 0.02, 0.03, 0.0, 0.0, 0.0, 0.0, 0.0, 0.0, 0.0, 0.0, 0.0, 0.02, 0.0, 0.0, 0.02, 0.02, 0.05, 0.0, 0.03, 0.02, 0.05, 3.79, 2.06, 0.08, 0.54, 0.05, 0.02, 0.0, 0.0, 0.01, 0.01, 0.0, 0.0, 0.0, 0.0, 0.0, 0.0, 0.0, 0.0, 0.0, 0.0, 0.01, 0.0, 0.0, 0.0, 0.0, 0.0, 0.0, 0.0], "other_optical_frequencies_cm-1": [215, 218, 219, 219, 222, 264, 265, 265, 267, 268, 268, 275, 278, 279, 292, 317, 320, 321, 324, 325, 325, 325, 325, 326, 329, 341, 342, 348, 357, 359, 364, 364, 365, 365, 372, 372, 374, 374, 375, 377, 378, 379, 380, 380, 380, 413, 414, 415, 415, 416, 421, 421, 422, 422, 422, 423, 445, 448, 449, 450, 452, 458, 459, 460, 462, 462, 462, 463, 502, 503, 504, 504, 505, 551, 576, 577, 585, 592, 593, 595, 598, 598, 598, 630, 631, 631], "highest_polar_longitudinal_frequency_cm-1": 714}, "ground_state": {"method": "r²SCAN+U", "program": "dft", "energy_above_hull_meV_per_atom": 4, "magnetic_order": "ferromagnetic", "kind_of_order_is_decided_in_this_method": false}, "notes_on_the_results": {"notes": ["Of the 6.96 that the ions add to the mean permittivity, 3.79 comes from the vibration at 396 cm⁻¹ (kinetic energy 54% O and 45% Mg) and 2.06 from that at 397 cm⁻¹ (58% O and 41% Mg). The polar vibrations' mean frequency, weighted by what each adds and taken over inverse squares, is 383 cm⁻¹.", "The lowest optical vibration's kinetic energy is 73% Zn and 11% Mg, and the highest one's 71% O and 29% Mg.", "The structure's symmetry forbids piezoelectricity.", "For comparison, the crystal was relaxed again and calculated wholly in PBEsol, with a U of 6.2 eV on Ni. Its volume there is 0.7% larger. Its gap on the k-mesh is then 3.97 eV. That gives a mean electronic permittivity of 3.36 and a static one of 10.7, with the lowest vibration at 158 cm⁻¹. That relaxation, and any run in PBEsol with phonons or Berry phases, count in this record's times, but not in its values.", "The remaining notes are on the crystal's structure and ground state.", "The magnetic order is undecided, since the lowest states are too close to rank with confidence. The spins lie 8.4 Å or more apart and hardly couple, so they would be paramagnetic at all but the lowest temperatures.", "The gap depends on the order: in r²SCAN+U and on the same k-points, another state, with opposed spins and no net moment, has a gap that is 0.07 eV wider."]}, "run_times": {"this_property": ["r²SCAN+U finite-difference Γ-point phonons with their ground state (64 atoms, 3×3×3 k-mesh, spin-polarised): 29 min on 16 vCPUs (Intel Xeon).", "r²SCAN+U single point with Berry-phase polarisation, 52 runs (64 atoms, 3×3×3 k-mesh, spin-polarised): 24 s to 3.9 min each on 16 vCPUs, summing to 56 min.", "HSE06 single point (64 atoms, 4 k-points, spin-polarised): 33 s on 16 vCPUs (Intel Xeon).", "HSE06 DFPT permittivity and Born charges with their ground state (64 atoms, 4 k-points, further k-points of its own for the field's response, spin-polarised): 9.3 min on 32 vCPUs (Intel Xeon).", "PBEsol+U single point, 2 runs (64 atoms, spin-polarised): 19 s (3×3×3 k-mesh) and 22 s (5×5×5 k-mesh) on 16 vCPUs.", "PBEsol+U relaxation (64 atoms, 3×3×3 k-mesh, spin-polarised, 4 steps): 16 s on 16 vCPUs (Intel Xeon).", "PBEsol+U single point with band energies, 2 runs (64 atoms, 5×5×5 k-mesh, spin-polarised): 75 s (bands at 36 k-points) and 1.9 min (bands at 52 k-points) on 16 vCPUs (Intel Xeon).", "PBEsol+U DFPT Γ-point phonons, permittivity and Born charges with their ground state (64 atoms, 3×3×3 k-mesh, further k-points of its own for the field's response, spin-polarised): 22 min on 16 vCPUs (Intel Xeon).", "Together these used 35 vCPU-hours."]}}